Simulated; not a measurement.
{"formula": "V2IrGa", "space_group": "Immm", "property": "relaxed structure and formation energy", "method": {"name": "r²SCAN", "program": "dft", "known_error": "On magnetic metals in our tests, it missed measured formation enthalpies by 0.08 eV per atom and volumes by 2% on average. Its competing phases and elements may have used any of our builds. Put on one zero, their energies agreed within 0.13 meV per atom in nine of ten, but about one magnetic run in fifty ended in another state."}, "notes": ["A learned potential took the relaxation's first steps, and DFT finished it. No distortion of lower symmetry was looked for, except any that an order of spins or orbitals brings, so the crystal may be unstable against one.", "The values with spin–orbit coupling rest on a further run, with no atom moved and the spins started along c. All the others leave it out.", "The hull is built from a list of measured and predicted phases of these elements, in the same method. Most of those were relaxed by a learned potential and then loosely by DFT, which in a few left the potential's cell as it was.", "In our tests the cohesive energies of 22 transition metals missed by 0.4 eV per atom on average, and a compound carries its elements' errors in proportion.", "The states at the Fermi level are averaged over about 0.1 eV.", "The formation energy is relative to bcc V, fcc Ir and α-Ga.", "Our list of phases has no other structure of this formula, so none was compared.", "r²SCAN can give a metal moments that are too large, or that the real one lacks, and can choose the wrong order."], "structure": {"cell": {"a": 3.071, "b": 4.1, "c": 8.687}, "sites": [["V", "4i", 0, 0, 0.2453], ["Ir", "2b", 0, 0.5, 0.5], ["Ga", "2d", 0.5, 0, 0.5]], "relaxed_in": "r²SCAN", "before_relaxation": {"source": "a calculated one from the Alexandria database", "space_group": "Immm", "cell": {"a": 3.058, "b": 4.118, "c": 8.744}, "sites": [["V", "4i", 0, 0, 0.2467], ["Ir", "2b", 0, 0.5, 0.5], ["Ga", "2d", 0.5, 0, 0.5]]}}, "values": {"formation_energy_eV_per_atom": -0.447, "energy_above_hull_meV_per_atom": 76, "cohesive_energy_eV_per_atom": 5.27, "band_gap_eV": 0.0, "states_at_fermi_level_per_eV_per_atom": 0.44, "unenhanced_sommerfeld_coefficient_mJ_per_K2_per_mol_of_atoms": 1.04, "density_g_per_cm3": 11.05, "volume_Å3_per_atom": 13.67, "magnetic_order": "antiferromagnetic", "kind_of_order_is_decided_in_this_method": true, "net_moment_μB_per_formula_unit": 0.0, "formation_energy_with_spin_orbit_eV_per_atom": -0.444, "band_gap_with_spin_orbit_eV": 0.0, "states_at_fermi_level_with_spin_orbit_per_eV_per_atom": 0.46, "dimensions_of_bonding": 3, "is_polar": false, "nearest_neighbours_Å": {"Ir–Ga": 2.56, "V–V": 2.56}, "neighbours": {"V": "6 V (4 at 2.56 and 2 at 3.07 Å), 4 Ir (2 at 2.63 and 2 at 3.02 Å) and 4 Ga (2 at 2.69 and 2 at 2.96 Å)", "Ir": "4 Ga at 2.56 Å, 8 V (4 at 2.63 and 4 at 3.02 Å) and 2 Ir at 3.07 Å", "Ga": "4 Ir at 2.56 Å and 8 V (4 at 2.69 and 4 at 2.96 Å)"}, "shortest_distances_of_other_pairs_Å": {"Ga–Ga": 3.07}, "lowest_mixture_of_other_formulas": [{"formula": "V3Ir", "space_group": "Pm-3n", "share_of_atoms": 0.641, "formation_energy_eV_per_atom": -0.563, "structure_is_from": "the Materials Project"}, {"formula": "Ir4Ga9", "space_group": "I4_1/acd", "share_of_atoms": 0.292, "formation_energy_eV_per_atom": -0.486, "structure_is_by_analogy": true}, {"formula": "V2Ga5", "space_group": "P4/mbm", "share_of_atoms": 0.067, "formation_energy_eV_per_atom": -0.305, "structure_is_from": "the Materials Project"}], "energy_above_that_mixture_meV_per_atom": 76}, "run_times": {"relaxation_and_ground_state": ["The learned potential PET-OMat, first guess at the structure, which DFT may not use (4 atoms): 12 s on 4 vCPUs (AMD EPYC).", "r²SCAN single point, 9 runs: from 6 s (4 atoms, 160 k-points, spin-polarised) to 30 s (8 atoms, 480 k-points, spin-polarised, light settings) on 4 vCPUs, summing to 2.2 min.", "r²SCAN single point, 7 runs (8 atoms, spin-polarised): from 7 s (480 k-points, light settings) to 17 s (512 k-points, light settings) on 16 vCPUs, summing to 82 s.", "r²SCAN relaxation, 2 runs (4 atoms, 768 k-points): 17 s (5 steps) and 19 s (7 steps) on 4 vCPUs (Intel Xeon).", "r²SCAN relaxation, 2 runs: 19 s (4 atoms, 3,840 k-points, 5 steps) and 21 s (8 atoms, 378 k-points, spin-polarised, 6 steps) on 16 vCPUs (Intel Xeon).", "r²SCAN single point with band energies (8 atoms, 1,920 k-points, bands at 344 k-points, spin-polarised): 34 s on 16 vCPUs (Intel Xeon).", "r²SCAN single point with density of states (8 atoms, 216 k-points, 1,728-point k-mesh for the density of states, spin-polarised): 7 s on 16 vCPUs (AMD EPYC).", "r²SCAN+SOC single point with density of states (8 atoms, 216 k-points, 1,728-point k-mesh for the density of states): 23 s on 16 vCPUs (AMD EPYC).", "Together these used 62 vCPU-minutes."]}}